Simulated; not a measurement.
{"formula": "Sc4MgAu5", "space_group": "P4/mmm", "property": "relaxed structure and formation energy", "method": {"name": "r²SCAN", "program": "our DFT code", "known_error": "On alloys and other crystals with few anions or none in our tests, it missed measured formation enthalpies by 0.05 eV per atom and volumes by 1.5% on average. Its competing phases and elements may have used any of our builds. Put on one zero, their energies agreed within 0.13 meV per atom in nine of ten, but about one magnetic run in fifty ended in another state."}, "notes": ["A learned potential took the relaxation's first steps, and DFT finished it. No distortion of lower symmetry was looked for, except any that an order of spins or orbitals brings, so the crystal may be unstable against one.", "The values with spin–orbit coupling rest on a further run, with no atom moved. All the others leave it out. In our tests on six compounds, our DFT code and VASP differed by 0.01 eV per atom on average in the coupling's effect on the formation energy.", "The hull is built from a list of measured and predicted phases of these elements, in the same method. Most of those were relaxed by a learned potential and then loosely by DFT, which in a few left the potential's cell as it was.", "In our tests the cohesive energies of 22 transition metals missed by 0.4 eV per atom on average, and a compound carries its elements' errors in proportion.", "The states at the Fermi level are averaged over about 0.1 eV.", "A label such as Sc1 counts that element's sites, in the structure's order.", "The formation energy is relative to hcp Sc (ferromagnetic in r²SCAN, unlike the real metal; the moments lower that metal by about 40 meV per Sc atom), hcp Mg and fcc Au.", "Our list of phases has no other structure of this formula, so none was compared."], "structure": {"cell": {"a": 3.363, "c": 16.853}, "sites": [["Sc", "2g", 0, 0, 0.1952], ["Sc", "2g", 0, 0, 0.3989], ["Mg", "1a", 0, 0, 0], ["Au", "1d", 0.5, 0.5, 0.5], ["Au", "2h", 0.5, 0.5, 0.0993], ["Au", "2h", 0.5, 0.5, 0.2985]], "relaxed_in": "r²SCAN", "before_relaxation": {"source": "a calculated one from the Alexandria database", "space_group": "P4/mmm", "cell": {"a": 3.383, "c": 16.99}, "sites": [["Sc", "2g", 0, 0, 0.1953], ["Sc", "2g", 0, 0, 0.3989], ["Mg", "1a", 0, 0, 0], ["Au", "1d", 0.5, 0.5, 0.5], ["Au", "2h", 0.5, 0.5, 0.0992], ["Au", "2h", 0.5, 0.5, 0.2987]]}}, "values": {"formation_energy_eV_per_atom": -0.814, "energy_above_hull_meV_per_atom": 17, "cohesive_energy_eV_per_atom": 4.31, "band_gap_eV": 0.0, "states_at_fermi_level_per_eV_per_atom": 0.56, "unenhanced_sommerfeld_coefficient_mJ_per_K2_per_mol_of_atoms": 1.31, "density_g_per_cm3": 10.36, "volume_Å3_per_atom": 19.06, "magnetic_order": "none", "formation_energy_with_spin_orbit_eV_per_atom": -0.842, "band_gap_with_spin_orbit_eV": 0.0, "states_at_fermi_level_with_spin_orbit_per_eV_per_atom": 0.53, "dimensions_of_bonding": 3, "is_polar": false, "nearest_neighbours_Å": {"Sc–Au": 2.88, "Mg–Au": 2.91}, "neighbours": {"Sc1": "8 Au (4 at 2.88 and 4 at 2.95 Å), 1 Mg at 3.29 Å and 5 Sc (4 at 3.36 and 1 at 3.43 Å)", "Sc2": "8 Au (4 at 2.92 and 4 at 2.93 Å) and 6 Sc (4 at 3.36, 1 at 3.41 and 1 at 3.43 Å)", "Mg": "8 Au at 2.91 Å, 2 Sc at 3.29 Å and 4 Mg at 3.36 Å", "Au1": "8 Sc at 2.93 Å and 6 Au (4 at 3.36 and 2 at 3.40 Å)", "Au2": "4 Sc at 2.88 Å, 4 Mg at 2.91 Å and 6 Au (1 at 3.35 and 5 at 3.36 Å)", "Au3": "8 Sc (4 at 2.92 and 4 at 2.95 Å) and 6 Au (5 at 3.36 and 1 at 3.40 Å)"}, "lowest_mixture_of_other_formulas": [{"formula": "Sc3MgAu4", "space_group": "R-3m", "share_of_atoms": 0.8, "formation_energy_eV_per_atom": -0.823, "structure_is_from": "Alexandria"}, {"formula": "ScAu", "space_group": "Cmcm", "share_of_atoms": 0.2, "formation_energy_eV_per_atom": -0.86, "structure_is_by_analogy": true}], "energy_above_that_mixture_meV_per_atom": 17}, "notes_on_the_results": {"notes": ["The ScAu in the mixture lies 5 meV per atom below a measured form, which is in space group Pm-3m (COD 1510291).", "The relaxed crystal is itself among the listed phases, one from Alexandria.", "No lower state came from starting with parallel or opposed spins."]}, "run_times": {"relaxation_and_ground_state": ["The learned potential PET-MAD, first guess at the structure, which DFT may not use (10 atoms): 14 s on 4 vCPUs (AMD EPYC).", "Our DFT code, r²SCAN single point, 9 runs (10 atoms): from 12 s (50 k-points, spin-polarised) to 28 s (256 k-points, spin-polarised, light settings) on 4 vCPUs (AMD EPYC), summing to 2.9 min.", "Our DFT code, r²SCAN single point, 2 runs (20 atoms, 128 k-points, spin-polarised, light settings): 13 to 15 s each on 16 vCPUs (AMD EPYC).", "Our DFT code, r²SCAN relaxation (10 atoms, 256 k-points, 5 steps): 11 s on 16 vCPUs (AMD EPYC).", "Our DFT code, r²SCAN single point with band energies (10 atoms, 256 k-points, bands at 141 k-points): 11 s on 16 vCPUs (AMD EPYC).", "Our DFT code, r²SCAN single point with density of states (10 atoms, 98 k-points, 784-point k-mesh for the density of states): 20 s on 4 vCPUs (AMD EPYC).", "Our DFT code, r²SCAN+SOC single point with density of states (10 atoms, 98 k-points, 784-point k-mesh for the density of states): 21 s on 16 vCPUs (AMD EPYC).", "Together these used 33 vCPU-minutes."]}}